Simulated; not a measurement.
{"formula": "MgAlCrS4", "space_group": "Imma", "property": "electric field gradients and quadrupole couplings", "method": {"name": "r²SCAN", "program": "dft", "known_error": "In our tests on 74 crystals, none a known magnet or with a U, 83 quadrupole couplings lay typically 10% from the measured ones, but small ones can be far off, and in four salts with nearly degenerate d orbitals Fe's Mössbauer splittings were mostly 1.6 to 3 times too large."}, "notes": ["The gradients are for atoms at rest. Vzz is the tensor's principal value of largest size. A coupling is the size of eQVzz/h, for the isotope's tabulated quadrupole moment Q (Stone, IAEA, INDC(NDS)-0833, 2021). A site's number counts its element's sites in the structure's order.", "The gradients are those of the magnetic state, whose order, uneven filling of the orbitals or slight distortion can give a site a gradient or an asymmetry that the structure's symmetry forbids. Where it makes a site's atoms differ, the largest is given. An NQR line leaves out the hyperfine field of that order, which would split it.", "The remaining notes are on the crystal's structure and ground state.", "r²SCAN can choose the wrong magnetic order, or give one to a crystal that really has none."], "caution": "Some of these results are doubtful; see the notes after them.", "values": {"sites": {"Mg": {"Vzz_1e21_V_per_m2": 0.57, "asymmetry": 0.69, "isotope": "25Mg", "quadrupole_coupling_size_MHz": 2.73, "highest_NQR_line_MHz": 0.761}, "Al": {"Vzz_1e21_V_per_m2": -0.77, "asymmetry": 0.96, "Vzz_axis": "along b", "isotope": "27Al", "quadrupole_coupling_size_MHz": 2.74, "highest_NQR_line_MHz": 0.728}, "Cr": {"Vzz_1e21_V_per_m2": -2.05, "asymmetry": 0.06, "isotope": "53Cr", "quadrupole_coupling_size_MHz": 7.44, "highest_NQR_line_MHz": 3.72}, "S1": {"Vzz_1e21_V_per_m2": 8.01, "asymmetry": 0.82, "isotope": "33S", "quadrupole_coupling_size_MHz": 13.4, "highest_NQR_line_MHz": 7.43}, "S2": {"Vzz_1e21_V_per_m2": -7.31, "asymmetry": 0.81, "isotope": "33S", "quadrupole_coupling_size_MHz": 12.3, "highest_NQR_line_MHz": 6.77}}}, "structure": {"cell": {"a": 7.103, "b": 7.195, "c": 10.174}, "sites": [["Mg", "4c", 0.25, 0.25, 0.25], ["Al", "4e", 0, 0.25, 0.6363], ["Cr", "4a", 0, 0, 0], ["S", "8h", 0, 0.0055, 0.2375], ["S", "8i", 0.2357, 0.25, 0.9989]], "relaxed_in": "r²SCAN", "starting_structure": "a calculated one from the Alexandria database"}, "ground_state": {"method": "r²SCAN", "program": "dft", "energy_above_hull_meV_per_atom": 35, "magnetic_order": "antiferromagnetic"}, "notes_on_the_results": {"notes": ["By Löwdin's projections, Al's p orbital along the axis of Vzz holds 0.52 electrons, and the two across it 0.52 each on average. These counts move charge from anions to cations, so they compare only between sites with like neighbours, and to about 0.03 electron. In our tests an imbalance of under 0.2 electron followed the gradient poorly.", "Where the asymmetry is near 1, Vzz's sign and axis say little.", "The remaining notes are on the crystal's structure and ground state.", "Another structure of this formula, one from the Materials Project in space group Imma too but with its atoms arranged differently, lies 29 meV per atom below the crystal.", "Without a U, the gap in r²SCAN of a compound with moments on an open d shell can be several times too narrow."]}, "run_times": {"this_property": ["r²SCAN single point with electric field gradients (28 atoms, 72 k-points, spin-polarised): 34 s on 16 vCPUs (AMD EPYC).", "r²SCAN single point (28 atoms, 72 k-points, spin-polarised): 46 s on 16 vCPUs (AMD EPYC).", "Together these used 21 vCPU-minutes."]}}